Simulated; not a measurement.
{"formula": "LiBF4·H2O", "space_group": "Pnna", "property": "core-level shift in X-ray photoemission", "of": {"line": "O 1s", "reference": "IrO₂, in space group 136"}, "method": {"name": "r²SCAN without spin–orbit coupling, with a core electron taken out of one atom in a supercell of 144 atoms, and the valence electrons relaxed (ΔSCF). Our own script subtracts the reference crystal's result", "program": "VASP 6.6.1, with our DFT code and pydefect 0.10.1 for a charged supercell's images", "known_error": "In our tests on 16 lines of oxides with a gap, 11 shifts were 0.4 to 1.5 eV above the measured ones, by 1.1 on average, and the others, which were Ti's and those of the narrow-gap Bi₂O₂Se, were up to 0.8 below them."}, "notes": ["The hole leaves the supercell charged. The screening part includes a correction of +0.97 eV for its periodic images, with the electrons' permittivity of 1.8 to 1.9 that our DFT code gives in r²SCAN.", "Counted from the valence band's top, as the known error's measurements of such crystals are too, a shift tells as much of that top as of the atom's charge. Counted from the Fermi level, as most spectra are, the line would lie higher by up to that top's real distance from the conduction band. The top is r²SCAN's, whose error differs between kinds of state, so a small shift between two crystals with unlike tops may be the functional's.", "A positive shift is a higher binding energy than the reference's. The initial-state part is from the level's depth in the ground state, and the screening part is positive where the hole is screened less well than in the reference. Satellites, vibrations and surfaces are left out.", "The level's depth is from the crystal's own cell, and the screening part from two runs of the supercell with the same settings, with the hole and without. There the hole's atom is a species of its own, and the others may have softer PAW files.", "The reference was calculated at its measured structure.", "The remaining notes are on the crystal's structure and ground state.", "The gap in r²SCAN is typically 20 to 30% too narrow, by our tests."], "values": {"binding_energy_from_the_valence_band_top_eV": 530.34, "binding_energy_shift_eV": 0.34, "initial_state_part_eV": -4.22, "screening_part_eV": 4.56, "counted_from": "the valence band's top", "reference_counted_from": "the Fermi level"}, "structure": {"cell": {"a": 10.081, "b": 13.215, "c": 5.045}, "sites": [["Li", "4c", 0.25, 0, 0.0344], ["Li", "4d", 0.1315, 0.25, 0.25], ["H", "8e", 0.0314, 0.0999, 0.0305], ["H", "8e", 0.1234, 0.1465, 0.8222], ["B", "8e", 0.1284, 0.6252, 0.982], ["O", "8e", 0.1213, 0.1239, 0.0046], ["F", "8e", 0.0144, 0.6854, 0.9909], ["F", "8e", 0.127, 0.5573, 0.1945], ["F", "8e", 0.1302, 0.5713, 0.7416], ["F", "8e", 0.2419, 0.6862, 0.9959]], "relaxed_in": "r²SCAN", "starting_structure": "a calculated one from the Materials Project"}, "ground_state": {"method": "r²SCAN", "program": "our DFT code", "energy_above_hull_meV_per_atom": 0, "magnetic_order": "none"}, "run_times": {"this_property": ["Our DFT code, r²SCAN DFPT permittivity and Born charges with their ground state (72 atoms, 16 k-points, further k-points of its own for the field's response): 40 s on 16 vCPUs (AMD EPYC).", "pydefect, image-charge correction: 1 s on 4 vCPUs (Intel Xeon).", "Its runs, timed or not, include those on its reference."]}}